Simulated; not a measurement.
{"formula": "Pd7PtAu4", "space_group": "P-1", "property": "relaxed structure and formation energy", "method": {"name": "r²SCAN", "program": "our DFT code", "known_error": "On alloys and other crystals with few anions or none in our tests, it missed measured formation enthalpies by 0.05 eV per atom and volumes by 1.5% on average. Its competing phases and elements may have used any of our builds. Put on one zero, their energies agreed within 0.13 meV per atom in nine of ten, but about one magnetic run in fifty ended in another state."}, "notes": ["A learned potential took the relaxation's first steps, and DFT finished it. No distortion of lower symmetry was looked for, except any that an order of spins or orbitals brings, so the crystal may be unstable against one.", "The values with spin–orbit coupling rest on a further run, with no atom moved and the spins started along c. All the others leave it out. In our tests on six compounds, our DFT code and VASP differed by 0.01 eV per atom on average in the coupling's effect on the formation energy.", "The hull is built from a list of measured and predicted phases of these elements, in the same method. Most of those were relaxed by a learned potential and then loosely by DFT, which in a few left the potential's cell as it was.", "In our tests the cohesive energies of 22 transition metals missed by 0.4 eV per atom on average, and a compound carries its elements' errors in proportion.", "The states at the Fermi level are averaged over about 0.1 eV.", "A label such as Pd1 counts that element's sites, in the structure's order.", "The formation energy is relative to fcc Pd (ferromagnetic in r²SCAN, unlike the real metal; the moments lower that metal by about 10 meV per Pd atom), fcc Pt and fcc Au.", "Our list of phases has no other structure of this formula, so none was compared."], "caution": "Some of these results are doubtful; see the notes after them.", "structure": {"cell": {"a": 4.85, "b": 5.608, "c": 7.172, "alpha": 89.51, "beta": 76.95, "gamma": 90.07}, "sites": [["Pd", "1a", 0, 0, 0], ["Pd", "2i", 0.2181, 0.498, 0.33], ["Pd", "2i", 0.2753, 0.7492, 0.6722], ["Pd", "2i", 0.4998, 0.7457, 0.9993], ["Pt", "1c", 0, 0.5, 0], ["Au", "2i", 0.2251, 0.0003, 0.3296], ["Au", "2i", 0.2806, 0.2563, 0.667]], "relaxed_in": "r²SCAN", "before_relaxation": {"source": "a calculated one from the Alexandria database", "space_group": "P-1", "cell": {"a": 4.907, "b": 5.653, "c": 7.229, "alpha": 89.65, "beta": 77.14, "gamma": 89.93}, "sites": [["Pd", "1a", 0, 0, 0], ["Pd", "2i", 0.2182, 0.4993, 0.3302], ["Pd", "2i", 0.2757, 0.7483, 0.672], ["Pd", "2i", 0.4999, 0.7455, 0.999], ["Pt", "1c", 0, 0.5, 0], ["Au", "2i", 0.2248, 0.0009, 0.3297], ["Au", "2i", 0.2805, 0.2555, 0.667]]}}, "values": {"formation_energy_eV_per_atom": -0.036, "energy_above_hull_meV_per_atom": 47, "cohesive_energy_eV_per_atom": 4.04, "band_gap_eV": 0.0, "states_at_fermi_level_per_eV_per_atom": 1.1, "unenhanced_sommerfeld_coefficient_mJ_per_K2_per_mol_of_atoms": 2.59, "density_g_per_cm3": 15.1, "volume_Å3_per_atom": 15.84, "magnetic_order": "ferromagnetic", "kind_of_order_is_decided_in_this_method": false, "net_moment_μB_per_formula_unit": 1.3, "formation_energy_with_spin_orbit_eV_per_atom": -0.047, "band_gap_with_spin_orbit_eV": 0.0, "dimensions_of_bonding": 3, "is_polar": false, "nearest_neighbours_Å": {"Pd–Au": 2.76, "Pd–Pd": 2.76, "Pd–Pt": 2.79}, "neighbours": {"Pd1": "2 Pt at 2.80 Å, 6 Pd (4 at 2.81 and 2 at 2.82 Å) and 4 Au (2 at 2.82 and 2 at 2.84 Å) [cuboctahedron]", "Pd2": "6 Pd at 2.77 to 2.91 Å, 5 Au at 2.78 to 2.84 Å and 1 Pt at 2.80 Å [anticuboctahedron]", "Pd3": "6 Au at 2.76 to 2.88 Å, 5 Pd at 2.77 to 2.91 Å and 1 Pt at 2.79 Å [anticuboctahedron]", "Pd4": "7 Pd at 2.76 to 2.85 Å, 2 Pt at 2.79 Å and 3 Au (1 at 2.81, 1 at 2.83 and 1 at 2.84 Å) [cuboctahedron]", "Pt": "10 Pd (6 at 2.79 and 4 at 2.80 Å) and 2 Au at 2.83 Å [cuboctahedron]", "Au1": "8 Pd at 2.79 to 2.88 Å and 4 Au (1 at 2.80, 1 at 2.84 and 2 at 2.89 Å) [anticuboctahedron]", "Au2": "8 Pd at 2.76 to 2.86 Å, 3 Au (1 at 2.80, 1 at 2.84 and 1 at 2.89 Å) and 1 Pt at 2.83 Å [anticuboctahedron]"}, "lowest_mixture_of_other_formulas": [{"formula": "PdAu", "space_group": "I4_1/amd", "share_of_atoms": 0.667, "formation_energy_eV_per_atom": -0.111, "structure_is_from": "our own calculations"}, {"formula": "Pd3Pt", "space_group": "Cmmm", "share_of_atoms": 0.333, "formation_energy_eV_per_atom": -0.026, "structure_is_by_analogy": true}], "energy_above_that_mixture_meV_per_atom": 47}, "notes_on_the_results": {"notes": ["The magnetic order is undecided, since the lowest states are too close to rank with confidence. DFT often gives a metal weak moments that the real one lacks, so this one's may not be real.", "Its states at the Fermi level have no value with spin–orbit coupling, since the ground state and the further runs with it and without it don't all have the same net moment, which may or may not be the coupling's doing.", "The moments vanish in a run with spin–orbit coupling, so the magnetic order that is given may exist only without it."]}, "run_times": {"relaxation_and_ground_state": ["The learned potential PET-MAD, first guess at the structure, which DFT may not use (12 atoms): 17 s on 4 vCPUs (AMD EPYC).", "Our DFT code, r²SCAN single point (12 atoms, 48 k-points, spin-polarised): 14 s on 4 vCPUs (AMD EPYC).", "Our DFT code, r²SCAN single point, 18 runs: from 17 s (12 atoms, 192 k-points, light settings) to 2.2 min (24 atoms, 96 k-points, spin-polarised, light settings) on 16 vCPUs, summing to 18 min.", "Our DFT code, r²SCAN relaxation, 2 runs (12 atoms): 35 s (480 k-points, 4 steps) and 75 s (192 k-points, spin-polarised, 5 steps) on 16 vCPUs.", "Our DFT code, r²SCAN single point, 4 runs (24 atoms, 96 k-points, spin-polarised, light settings): 78 s to 3.7 min each on 16 vCPUs, summing to 7.9 min.", "Our DFT code, r²SCAN single point with band energies, 2 runs (12 atoms, 480 k-points, bands at 297 k-points, spin-polarised): 1.7 to 2.7 min each on 16 vCPUs (Intel Xeon).", "Our DFT code, r²SCAN single point with density of states (12 atoms, 96 k-points, 768-point k-mesh for the density of states, spin-polarised): 33 s on 16 vCPUs (Intel Xeon).", "Our DFT code, r²SCAN+SOC single point with density of states, 2 runs (12 atoms, 96 k-points, 768-point k-mesh for the density of states): 2.7 to 5.5 min each on 16 vCPUs.", "Our DFT code, r²SCAN+SOC single point with density of states (12 atoms, 96 k-points, 768-point k-mesh for the density of states): 18 min on 32 vCPUs (Intel Xeon).", "Together these used 21 vCPU-hours."]}}